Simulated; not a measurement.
{"formula": "BaEuAg2As2", "space_group": "P-3m1", "property": "magnetic ground state among collinear orders", "method": {"name": "r²SCAN+rVV10", "program": "dft", "known_error": "On compounds whose moments are Eu's in our tests, it told rightly whether a magnet has a net moment or is an antiferromagnet in 40 of 65, gave a net moment to 25 of the 51 antiferromagnets, and gave moments to all 6 that have no magnetic order. Its competing phases and elements may have used any of our builds. Put on one zero, their energies agreed within 0.13 meV per atom in nine of ten, but about one magnetic run in fifty ended in another state."}, "notes": ["The moments are spins alone, and a site's is that within a sphere whose radius is about 0.4 of its atom's shortest bond.", "The polarisation is averaged over about 0.1 eV.", "r²SCAN can make the volume of a compound of divalent Eu 5% too small."], "caution": "Some of these results are doubtful; see the notes after them.", "values": {"magnetic_order": "ferromagnetic", "kind_of_order_is_decided_in_this_method": false, "net_moment_μB_per_formula_unit": 7.0, "magnetisation_T": 0.54, "site_moments_μB": {"Eu": 6.86}, "spin_polarisation_at_fermi_level_percent": 95, "whole_band_gap_of_the_insulating_spin_eV": 0.45, "list_of_orders": [{"order": "parallel spins", "energy_meV_per_magnetic_atom": 0}, {"order": "spins opposed in none of the Eu–Eu pairs at 4.55 Å and all at 8.40 Å", "energy_meV_per_magnetic_atom": 1.5}, {"order": "spins opposed in 2/3 of the Eu–Eu pairs at 4.55 Å and none at 8.40 Å", "energy_meV_per_magnetic_atom": 9.1}, {"order": "spins opposed in 2/3 of the Eu–Eu pairs at 4.55 Å and all at 8.40 Å", "energy_meV_per_magnetic_atom": 9.6}]}, "structure": {"cell": {"a": 4.554, "c": 8.404}, "sites": [["Ba", "1a", 0, 0, 0], ["Eu", "1b", 0, 0, 0.5], ["Ag", "2d", "1/3", "2/3", 0.2755], ["As", "2d", "1/3", "2/3", 0.7328]], "relaxed_in": "r²SCAN+rVV10", "starting_structure": "a calculated one from the Open Quantum Materials Database"}, "ground_state": {"method": "r²SCAN+rVV10", "program": "dft", "energy_above_hull_meV_per_atom": 0}, "notes_on_the_results": {"notes": ["By their coarse meshes of k-points, the list's energies can be several meV off.", "The magnetic order is undecided, since the lowest states are too close to rank with confidence. One of them has opposed spins and no net moment, and the values are for another.", "This is the lowest state found from five collinear starts. The list's distances and energies, per Eu, are from rougher runs with fewer k-points, on the structure relaxed from parallel spins. With the full k-points, and relaxed only where that promised a gain, the best other state lies 1.5 meV per Eu higher. The list leaves out further states, from +10.2 up.", "It is a half-metal, with its gap in the minority spin. r²SCAN puts europium's filled 4f states too high, which often closes a gap, and then makes its magnetic order and spin polarisation unreliable. In that functional the crystal's electrons nearly fill whole bands, so the real one may well be a semiconductor.", "r²SCAN+rVV10 can choose the wrong magnetic order in a metal."]}}